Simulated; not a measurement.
{"formula": "MgGeWO6", "space_group": "P-31c", "property": "orbital make-up of the electronic states", "method": {"name": "r²SCAN, with Löwdin's projections of the states", "program": "our DFT code", "known_error": "In our tests on 61 crystals, our DFT code and VASP agreed within 0.05 eV on a centre and 1 point on a share nine times in ten, but another choice of orbitals often changes a share by 10 to 60% of itself, and typically moves a centre by 0.1 eV, or by 0.3 for an early metal's d and 0.7 for a metal's p."}, "notes": ["Our DFT code projects the states on free atoms' orbitals, made orthogonal by Löwdin's method, and our own script averages over energy, so counts and shares are approximate.", "A shell's centre is the mean energy of the middle 80% of its filled states, over all its element's atoms, and its marks are the means around their 10% and 90% points. Its count includes its share of the bonds, so a formally empty shell has one too.", "What a shell has below the lowest energy that is counted, as in the 2s bands of N, O and F, is left out, so its count can be short.", "Energies are from the valence-band top, and states are counted down to −12 eV, or −17 for Ge 4s. A shell may have gaps between its marks, so its centre is a mean and needn't be a level. Weight in a distant band can pull a mark far out, and the centre too.", "The shares of the highest filled and the lowest empty state are means over any states that are degenerate with them. Those within 0.3 eV can differ, since a flatter band nearby can outweigh that state.", "The rest of the states lies in shells that aren't named, such as most elements' outer s, or in no orbital, as between the atoms. Most metals' empty p shells aren't projected on, so their neighbours' counts and shares take in part of that weight.", "These states are calculated without spin–orbit coupling, which would split W 5d.", "The remaining notes are on the crystal's structure and ground state.", "The gap in r²SCAN is typically 20 to 30% too narrow, by our tests."], "values": {"filled_shells": {"Ge 4s": {"electrons_per_atom": 0.5, "centre_eV": -7.17, "lower_mark_eV": -7.6, "upper_mark_eV": -3.6}, "Ge 4p": {"electrons_per_atom": 0.9, "centre_eV": -4.57, "lower_mark_eV": -5.6, "upper_mark_eV": -2.1}, "W 5d": {"electrons_per_atom": 3.0, "centre_eV": -4.17, "lower_mark_eV": -6.0, "upper_mark_eV": -1.7}, "O 2p": {"electrons_per_atom": 5.0, "centre_eV": -2.39, "lower_mark_eV": -5.4, "upper_mark_eV": -0.5}}, "shares_within_0.3_eV_of_the_valence_band_top_percent": {"O 2p": 97, "W 5d": 1, "the rest": 1}, "shares_within_0.3_eV_of_the_conduction_band_bottom_percent": {"W 5d": 60, "O 2p": 21, "Ge 4s": 11, "the rest": 8}, "shares_of_the_highest_filled_state_percent": {"O 2p": 99, "the rest": 1}, "shares_of_the_lowest_empty_state_percent": {"W 5d": 60, "O 2p": 17, "Ge 4s": 13, "the rest": 9}}, "structure": {"cell": {"a": 4.969, "c": 9.044}, "sites": [["Mg", "2b", 0, 0, 0], ["Ge", "2c", "1/3", "2/3", 0.25], ["W", "2d", "2/3", "1/3", 0.25], ["O", "12i", 0.0044, 0.3596, 0.1355]], "relaxed_in": "r²SCAN", "starting_structure": "a calculated one from the Alexandria database"}, "ground_state": {"method": "r²SCAN", "program": "our DFT code", "energy_above_hull_meV_per_atom": 127, "magnetic_order": "none"}, "run_times": {"this_property": ["Our DFT code, r²SCAN single point with density of states (18 atoms, 108 k-points, 1,014-point k-mesh for the density of states): 12 s on 16 vCPUs (AMD EPYC)."]}}